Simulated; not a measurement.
{"formula": "RbSnSbI6", "space_group": "P312", "property": "relaxed structure and formation energy", "method": {"name": "r²SCAN+rVV10", "program": "our DFT code"}, "notes": ["A learned potential took the relaxation's first steps, and DFT finished it. No distortion of lower symmetry was looked for, except any that an order of spins or orbitals brings, so the crystal may be unstable against one.", "The values with spin–orbit coupling rest on a further run, with no atom moved. All the others leave it out. In our tests on six compounds, our DFT code and VASP differed by 0.01 eV per atom on average in the coupling's effect on the formation energy.", "The hull is built from a list of measured and predicted phases of these elements, in the same method. Most of those were relaxed by a learned potential and then loosely by DFT, which in a few left the potential's cell as it was.", "Our list of phases has no other structure of this formula, so none was compared.", "The gap of a halide in r²SCAN+rVV10 is typically 25 to 35% too narrow, by our tests.", "With spin–orbit coupling a gap in r²SCAN+rVV10 is usually too narrow, so it needn't be nearer the real one than the gap without."], "values": {"formation_energy_eV_per_atom": -0.685, "energy_above_hull_meV_per_atom": 49, "cohesive_energy_eV_per_atom": 2.44, "band_gap_eV": 2.22, "gap_is_direct": false, "least_direct_gap_eV": 2.26, "density_g_per_cm3": 4.32, "volume_Å3_per_atom": 46.45, "magnetic_order": "none", "formation_energy_with_spin_orbit_eV_per_atom": -0.668, "band_gap_with_spin_orbit_eV": 1.91, "least_direct_gap_with_spin_orbit_eV": 1.99, "dimensions_of_bonding": 3, "is_polar": false, "nearest_neighbours_Å": {"Sb–I": 3.04, "Sn–I": 3.17, "Rb–I": 3.58}, "neighbours": {"Rb": "6 I at 3.58 Å [RbI₆ octahedron, angles 86 to 92°]", "Sn": "6 I at 3.17 Å [SnI₆ octahedron, angles 82 to 98°]", "Sb": "6 I at 3.04 Å [SbI₆ octahedron, angles 87 to 99°]", "I": "1 Sb at 3.04 Å, 1 Sn at 3.17 Å (Sb–I–Sn 96°) and 1 Rb at 3.58 Å"}, "lowest_mixture_of_other_formulas": [{"formula": "RbSnI3", "space_group": "Pnma", "share_of_atoms": 0.556, "formation_energy_eV_per_atom": -1.028, "structure_is_from": "the Materials Project"}, {"formula": "SbI3", "space_group": "R-3", "share_of_atoms": 0.444, "formation_energy_eV_per_atom": -0.367, "structure_is_from": "the Materials Project"}], "energy_above_that_mixture_meV_per_atom": 49}, "structure": {"cell": {"a": 7.959, "c": 7.62}, "sites": [["Rb", "1a", 0, 0, 0], ["Sn", "1d", "1/3", "2/3", 0.5], ["Sb", "1f", "2/3", "1/3", 0.5], ["I", "6l", 0.3796, 0.0128, 0.7389]], "relaxed_in": "r²SCAN+rVV10", "before_relaxation": {"source": "a calculated one from the Alexandria database", "space_group": "P312", "cell": {"a": 8.078, "c": 8.117}, "sites": [["Rb", "1a", 0, 0, 0], ["Sn", "1d", "1/3", "2/3", 0.5], ["Sb", "1f", "2/3", "1/3", 0.5], ["I", "6l", 0.3793, 0.0141, 0.7246]]}}, "notes_on_the_results": {"notes": ["Through its 6 I, Sn shares edges with 3 Sb. Through its 6 I, Sb shares edges with 3 Sn. That count leaves out Rb.", "The formation energy is relative to bcc Rb, grey Sn, rhombohedral Sb and solid I₂.", "No moments survive from a start with parallel spins.", "The band gap is indirect, from a point near k = (0.33, 0.33, 0.28) to A. The least direct gap lies at a point near k = (0.31, 0.31, 0.23). Here k is in the reciprocal axes of the conventional cell."], "on_the_method": {"known_error": "On compounds with a large volume per atom in our tests, it missed measured formation enthalpies by 0.06 eV per atom and volumes by 1.7% on average. Its competing phases and elements may have used any of our builds. Put on one zero, their energies agreed within 0.13 meV per atom in nine of ten, but about one magnetic run in fifty ended in another state."}}, "run_times": {"relaxation_and_ground_state": ["The learned potential PET-MAD, first guess at the structure, which DFT may not use (9 atoms): 9 s on 4 vCPUs (AMD EPYC).", "Our DFT code, r²SCAN+rVV10 single point, 2 runs (9 atoms, 3×3×3 k-mesh): 11 s and 32 s (spin-polarised) on 4 vCPUs (Intel Xeon).", "Our DFT code, r²SCAN+rVV10 relaxation (9 atoms, 3×3×3 k-mesh, 7 steps): 34 s on 4 vCPUs (Intel Xeon).", "Our DFT code, r²SCAN+rVV10 relaxation (9 atoms, 5×5×5 k-mesh, 2 steps): 5 s on 16 vCPUs (AMD EPYC).", "Our DFT code, r²SCAN+rVV10 single point with band energies (9 atoms, 3×3×3 k-mesh, bands at 40 k-points): 22 s on 16 vCPUs (Intel Xeon).", "Our DFT code, r²SCAN+rVV10 single point with band energies, 2 runs (9 atoms, 3×3×3 k-mesh): 17 s (bands at 12 k-points) and 21 s (bands at 21 k-points) on 4 vCPUs (Intel Xeon).", "Our DFT code, r²SCAN+rVV10+SOC single point with band energies, 2 runs (9 atoms, 3×3×3 k-mesh): 18 s (bands at 10 k-points) and 24 s (with a search for the band edges over many further k-points) on 16 vCPUs (Intel Xeon).", "Together these used 27 vCPU-minutes."]}}